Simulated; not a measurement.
{"material": "amorphous Y₀.₆Hf₀.₄O₁.₄₆N₀.₁₆ on monolayer WS₂", "family": "amorphous insulators on monolayer channels", "design": {"channel": "WS2", "host": "Y", "guest": "Hf", "share": 0.4, "nitrogen": 0.1}, "what": "one periodic stack of amorphous Y₀.₆Hf₀.₄O₁.₄₆N₀.₁₆ and monolayer WS₂, with two interfaces", "formula": "Hf17W12Y25H8N7O65S24", "method": "A stack is periodic, with one perfect trigonal prismatic sheet of 12 formula units between the two faces of a film of the insulator. The film was melted and quenched alone by the learned potential PET-MAD, with every mass set to 25 u, and four hydrogens on each face, which extra anions balance (two H₂O in an oxide). Restraints kept it within 21 Å, the anions apart, and each hydrogen on an anion near its face. That potential, with D3's dispersion, laid the sheet on the film and set the stack's height. Then r²SCAN+rVV10 relaxed its atoms for up to about eight steps at Γ, and r²SCAN at one other k-point lined up the sheet and the film's middle by the potentials at their atoms. The insulator's edges are medians over 6 cells of the glass alone, which PET-MAD quenched and r²SCAN relaxed. They are from PBE0 with 1/ε∞ of exact exchange, in one snapshot of PET-MAD's zero-point and 300 K vibrations. The sheet is cut from the 2H crystal, as r²SCAN+rVV10 relaxes that. Its edges are the free sheet's in HSE06, each moved as spin–orbit coupling moves r²SCAN's. The code is our DFT code, but for the crystal, the spin–orbit shifts and the glass's ε∞, which are VASP's.", "check_against_measurements": {"summary": "This method failed its check, against 20 barriers for holes by photoemission on MoS₂ and WS₂ of one or more layers. A change of insulator was 1.31 eV off (root mean square), where 0.5 was allowed and predicting no change gives 1.28. The values were 1.0 eV off, and the worst, one each of TiO₂ and ZnO, 2.5 eV. Three changes of channel on silica were 0.95 eV off, against 0.57. Six conduction edges by internal photoemission were from 0.4 eV too low to 1.4 eV too high. These figures are from before hydrogen was tethered to the anions in the melt. The channel's gap, which the barrier for electrons subtracts, is unchecked, as are the density, the permittivity and the bonds.", "properties": {}}, "caveats": ["The barriers rest on the dipoles of the film's faces, which the potential and the assumed amount of hydrogen set, and the standard errors leave that out. The potential feels no long-range field, and nothing keeps a film unpolarised. So a stack's barriers are for the film's middle, between faces whose own can differ by 2 eV. An insulator that is grown on a sheet may meet it quite differently, and its screening of the sheet's gap isn't included.", "A stack has a gap if r²SCAN gives it over 0.3 eV at its one k-point. The others are averaged in, and the mean is unsound if they are the majority.", "By our own rule, a cell is partly crystallised if its cations' strongest Bragg peak is over half a perfect crystal's. Glassy ones have 0.15 to 0.4 of it, and some lie between.", "The hybrid's gaps of these glasses can miss those of real films by about 2 eV either way. Silica's is 9.9 eV against a measured 8.9 (Afanas'ev and Stesmans, 2000).", "The quick quench leaves defects in some films, such as molecules of water, or silicon with under four anions."], "against_photoemission": "This very pair wasn't compared. In the check's Y₂O₃ on monolayer WS₂, the barrier for holes is 1.40 eV below one group's measured value. Nitrogen moves the valence edge, and this design may miss by another amount.", "this_stack": {"electron_barrier_ev": 3.102, "hole_barrier_ev": -0.037, "r2scan_gap_at_one_k_point_ev": 1.33}, "mean_of_all_stacks": {"electron_barrier_ev": 2.778, "hole_barrier_ev": 0.283, "percent_with_a_gap": 100.0}, "partly_crystallised": false, "strongest_bragg_peak_of_the_cations": 0.282, "closest_pair_across_without_hydrogen": {"atoms": "S–O", "angstrom": 2.73}, "hydrogens_on_no_anion": 0, "oxygens_with_two_or_more_hydrogens": 0, "quench_ps": 13.8, "structure_from_learned_potential": {"lattice_angstrom": [[10.97, 0.0, 0.0], [-5.485, 9.5, 0.0], [0.0, 0.0, 23.606]], "sites_fractional": [["W", 0.1715, 0.6275, 0.0636], ["S", 0.8368, 0.2939, 0.9976], ["S", 0.839, 0.2968, 0.1309], ["W", 0.3398, 0.9638, 0.066], ["S", 0.0044, 0.6295, 0.9981], ["S", 0.0039, 0.6244, 0.1282], ["W", 0.1723, 0.1301, 0.0656], ["S", 0.8389, 0.7957, 0.0022], ["S", 0.8396, 0.7959, 0.1326], ["W", 0.3372, 0.4617, 0.0653], ["S", 0.0038, 0.1258, 0.9995], ["S", 0.0062, 0.131, 0.1318], ["W", 0.5055, 0.7957, 0.0661], ["S", 0.1719, 0.4612, 0.9975], ["S", 0.1702, 0.4616, 0.1303], ["W", 0.5047, 0.2951, 0.0648], ["S", 0.1735, 0.9636, 0.0006], ["S", 0.1714, 0.9634, 0.1321], ["W", 0.6699, 0.6278, 0.0663], ["S", 0.3378, 0.2961, 0.9986], ["S", 0.3389, 0.2963, 0.1314], ["W", 0.838, 0.9632, 0.0669], ["S", 0.5045, 0.6291, 0.0002], ["S", 0.5028, 0.6281, 0.1323], ["W", 0.6717, 0.1296, 0.0655], ["S", 0.3399, 0.797, 0.9997], ["S", 0.3365, 0.7945, 0.1309], ["W", 0.8359, 0.46, 0.0638], ["S", 0.5049, 0.1281, 0.9984], ["S", 0.5055, 0.1304, 0.1319], ["W", 0.0064, 0.7958, 0.0658], ["S", 0.6701, 0.4638, 0.9985], ["S", 0.6715, 0.4615, 0.1313], ["W", 0.0039, 0.2954, 0.0643], ["S", 0.6718, 0.9621, 0.0004], ["S", 0.6715, 0.9633, 0.1329], ["O", 0.8542, 0.8189, 0.8018], ["Hf", 0.8122, 0.1369, 0.8127], ["O", 0.061, 0.5958, 0.4218], ["O", 0.8193, 0.8218, 0.2854], ["Y", 0.7386, 0.9556, 0.3107], ["O", 0.8421, 0.8184, 0.5689], ["Y", 0.5281, 0.7302, 0.8399], ["Y", 0.7097, 0.6205, 0.7534], ["O", 0.8502, 0.2552, 0.5418], ["O", 0.2756, 0.3916, 0.5954], ["Y", 0.0513, 0.6204, 0.3188], ["O", 0.9902, 0.1471, 0.6464], ["Y", 0.4833, 0.052, 0.8126], ["O", 0.2835, 0.9012, 0.7729], ["O", 0.2444, 0.1014, 0.2856], ["O", 0.1857, 0.5166, 0.3447], ["Hf", 0.2386, 0.0215, 0.3664], ["Y", 0.3155, 0.9226, 0.6758], ["Y", 0.8393, 0.4442, 0.8265], ["Y", 0.9526, 0.5688, 0.6947], ["O", 0.1735, 0.1187, 0.8166], ["O", 0.8703, 0.5633, 0.5499], ["Y", 0.9771, 0.9349, 0.6457], ["N", 0.2675, 0.6308, 0.5229], ["O", 0.6645, 0.2945, 0.6261], ["O", 0.91, 0.766, 0.4429], ["O", 0.0448, 0.8541, 0.3381], ["Hf", 0.8432, 0.744, 0.3627], ["Y", 0.0281, 0.9463, 0.2532], ["O", 0.32, 0.4208, 0.247], ["Y", 0.7076, 0.3123, 0.3394], ["O", 0.3053, 0.5463, 0.8358], ["O", 0.0664, 0.324, 0.4587], ["Hf", 0.6421, 0.1369, 0.5781], ["O", 0.6168, 0.9471, 0.8024], ["N", 0.7572, 0.4333, 0.7437], ["O", 0.7013, 0.9872, 0.6112], ["O", 0.5018, 0.1564, 0.5275], ["O", 0.8412, 0.695, 0.6758], ["N", 0.2159, 0.3363, 0.7335], ["Hf", 0.7182, 0.8924, 0.5418], ["O", 0.3816, 0.8279, 0.8627], ["O", 0.4484, 0.9573, 0.599], ["N", 0.3902, 0.2376, 0.3834], ["Hf", 0.2119, 0.5523, 0.442], ["O", 0.8332, 0.5586, 0.3497], ["Hf", 0.0105, 0.2756, 0.3197], ["O", 0.3699, 0.1576, 0.6692], ["O", 0.4545, 0.2303, 0.7775], ["Hf", 0.8269, 0.1811, 0.4615], ["O", 0.1686, 0.8399, 0.5246], ["Y", 0.0484, 0.2387, 0.5665], ["O", 0.0314, 0.4378, 0.6557], ["O", 0.6418, 0.0158, 0.4958], ["O", 0.467, 0.5296, 0.3395], ["Y", 0.8602, 0.5509, 0.4573], ["Hf", 0.0136, 0.2846, 0.7075], ["N", 0.6689, 0.5204, 0.8461], ["O", 0.5626, 0.6959, 0.7452], ["O", 0.2797, 0.8653, 0.3144], ["O", 0.1238, 0.0657, 0.5818], ["O", 0.8996, 0.0497, 0.5039], ["Y", 0.3567, 0.2288, 0.5841], ["O", 0.5226, 0.4359, 0.5446], ["O", 0.5793, 0.7211, 0.4983], ["O", 0.5373, 0.6635, 0.6091], ["Y", 0.2408, 0.6805, 0.7877], ["O", 0.0364, 0.8262, 0.8878], ["Y", 0.703, 0.5827, 0.5995], ["O", 0.6687, 0.783, 0.9045], ["Hf", 0.2156, 0.263, 0.4298], ["O", 0.1859, 0.2817, 0.3454], ["O", 0.9364, 0.1203, 0.8678], ["O", 0.1139, 0.7537, 0.6464], ["O", 0.4023, 0.7294, 0.4121], ["O", 0.9438, 0.1123, 0.2695], ["O", 0.8322, 0.0926, 0.7317], ["O", 0.6502, 0.5317, 0.4297], ["O", 0.1248, 0.9864, 0.7133], ["N", 0.3559, 0.4699, 0.4557], ["O", 0.2016, 0.6205, 0.2468], ["O", 0.0267, 0.6455, 0.7821], ["Hf", 0.3474, 0.5843, 0.2901], ["O", 0.5629, 0.3335, 0.2751], ["Y", 0.5146, 0.311, 0.4645], ["Y", 0.0916, 0.643, 0.5695], ["O", 0.4966, 0.7951, 0.2961], ["Y", 0.0468, 0.9407, 0.5006], ["O", 0.3575, 0.7357, 0.7069], ["N", 0.9793, 0.3411, 0.7918], ["O", 0.1077, 0.0467, 0.4163], ["O", 0.613, 0.0701, 0.3389], ["O", 0.8737, 0.1543, 0.3774], ["O", 0.0392, 0.75, 0.2426], ["Y", 0.3973, 0.542, 0.6837], ["O", 0.5432, 0.4526, 0.6826], ["Y", 0.6144, 0.9154, 0.7052], ["Hf", 0.5837, 0.2853, 0.7041], ["Hf", 0.2683, 0.1821, 0.7413], ["O", 0.7016, 0.813, 0.3837], ["O", 0.9097, 0.3815, 0.3004], ["Y", 0.075, 0.8763, 0.7955], ["Y", 0.3812, 0.8999, 0.507], ["O", 0.2783, 0.198, 0.4966], ["O", 0.5486, 0.0753, 0.7185], ["Hf", 0.4069, 0.553, 0.5415], ["Hf", 0.3722, 0.3142, 0.3046], ["Hf", 0.4472, 0.8915, 0.3599], ["O", 0.7386, 0.3067, 0.4342], ["Y", 0.1533, 0.3182, 0.8329], ["O", 0.3513, 0.9593, 0.4163], ["O", 0.6973, 0.2176, 0.844], ["Hf", 0.5387, 0.628, 0.4171], ["Y", 0.8794, 0.9033, 0.8875], ["H", 0.599, 0.3747, 0.2384], ["H", 0.0229, 0.7007, 0.2072], ["H", 0.2737, 0.8598, 0.2736], ["H", 0.2122, 0.6587, 0.2093], ["H", 0.5807, 0.4229, 0.8481], ["H", 0.6731, 0.5697, 0.8833], ["H", 0.1036, 0.8511, 0.9179], ["H", 0.3465, 0.8013, 0.9009]]}, "structure_after_r2scan": {"lattice_angstrom": [[10.97, 0.0, 0.0], [-5.485, 9.5, 0.0], [0.0, 0.0, 23.606]], "sites_fractional": [["W", 0.2013, 0.6061, 0.0658], ["S", 0.8668, 0.2722, 0.0001], ["S", 0.8689, 0.2756, 0.1339], ["W", 0.3696, 0.9413, 0.0676], ["S", 0.0341, 0.6069, 0.9992], ["S", 0.0336, 0.6048, 0.1307], ["W", 0.2026, 0.1077, 0.0673], ["S", 0.8655, 0.7729, 0.0014], ["S", 0.8678, 0.7741, 0.1332], ["W", 0.3673, 0.4403, 0.0678], ["S", 0.0356, 0.107, 0.001], ["S", 0.0357, 0.1076, 0.1337], ["W", 0.5358, 0.7735, 0.0674], ["S", 0.2012, 0.4389, 0.9998], ["S", 0.2, 0.4408, 0.1333], ["W", 0.5341, 0.2737, 0.0675], ["S", 0.2046, 0.9421, 0.0014], ["S", 0.2012, 0.9401, 0.1336], ["W", 0.6988, 0.6062, 0.0672], ["S", 0.3683, 0.2745, 0.0007], ["S", 0.3679, 0.2741, 0.1343], ["W", 0.8668, 0.9411, 0.0675], ["S", 0.533, 0.6066, 0.0008], ["S", 0.5337, 0.6064, 0.1346], ["W", 0.7017, 0.108, 0.0682], ["S", 0.3701, 0.7745, 0.0008], ["S", 0.3678, 0.7728, 0.133], ["W", 0.8666, 0.4392, 0.066], ["S", 0.5355, 0.1075, 0.001], ["S", 0.5346, 0.1078, 0.1345], ["W", 0.0349, 0.7742, 0.0662], ["S", 0.6992, 0.4397, 0.0003], ["S", 0.7016, 0.4404, 0.1335], ["W", 0.0341, 0.2741, 0.067], ["S", 0.7004, 0.9421, 0.0015], ["S", 0.7013, 0.9407, 0.1348], ["O", 0.8401, 0.8227, 0.8047], ["Hf", 0.8056, 0.1402, 0.8134], ["O", 0.0499, 0.5985, 0.4203], ["O", 0.8065, 0.8205, 0.2852], ["Y", 0.729, 0.9591, 0.3112], ["O", 0.8321, 0.8265, 0.5684], ["Y", 0.5213, 0.7378, 0.8389], ["Y", 0.6981, 0.6241, 0.7526], ["O", 0.8431, 0.2654, 0.5406], ["O", 0.2693, 0.4007, 0.5955], ["Y", 0.0407, 0.6216, 0.3189], ["O", 0.9803, 0.1611, 0.6443], ["Y", 0.4764, 0.0602, 0.8099], ["O", 0.2725, 0.9096, 0.7718], ["O", 0.2362, 0.1022, 0.2855], ["O", 0.1697, 0.5121, 0.3432], ["Hf", 0.2285, 0.0228, 0.3675], ["Y", 0.3084, 0.9311, 0.6746], ["Y", 0.8301, 0.4463, 0.8227], ["Y", 0.9437, 0.5798, 0.6926], ["O", 0.1644, 0.1273, 0.816], ["O", 0.8637, 0.5726, 0.5514], ["Y", 0.9625, 0.9484, 0.6458], ["N", 0.2589, 0.6373, 0.521], ["O", 0.6516, 0.3018, 0.6239], ["O", 0.9031, 0.7697, 0.4425], ["O", 0.0321, 0.8552, 0.3382], ["Hf", 0.8294, 0.7424, 0.3635], ["Y", 0.0165, 0.947, 0.2562], ["O", 0.317, 0.4279, 0.2454], ["Y", 0.702, 0.3143, 0.3395], ["O", 0.2975, 0.5578, 0.8356], ["O", 0.0561, 0.3275, 0.4585], ["Hf", 0.6344, 0.1457, 0.5765], ["O", 0.6088, 0.9528, 0.8018], ["N", 0.749, 0.4394, 0.7409], ["O", 0.6929, 0.9965, 0.6109], ["O", 0.4926, 0.1648, 0.5261], ["O", 0.8324, 0.7081, 0.6766], ["N", 0.207, 0.3452, 0.7336], ["Hf", 0.7066, 0.8988, 0.5417], ["O", 0.3749, 0.8374, 0.8617], ["O", 0.4394, 0.9664, 0.5975], ["N", 0.3771, 0.2391, 0.3832], ["Hf", 0.2005, 0.5542, 0.4413], ["O", 0.8235, 0.5596, 0.3485], ["Hf", 0.0018, 0.2802, 0.3176], ["O", 0.3594, 0.164, 0.6687], ["O", 0.446, 0.238, 0.7762], ["Hf", 0.8197, 0.188, 0.4614], ["O", 0.1603, 0.8477, 0.5238], ["Y", 0.0456, 0.2482, 0.5641], ["O", 0.0287, 0.4516, 0.6577], ["O", 0.6333, 0.0243, 0.4957], ["O", 0.4564, 0.5306, 0.3395], ["Y", 0.8515, 0.5549, 0.4585], ["Hf", 0.0043, 0.293, 0.7069], ["N", 0.6586, 0.5228, 0.846], ["O", 0.5533, 0.7021, 0.7452], ["O", 0.2665, 0.8658, 0.3137], ["O", 0.1136, 0.0737, 0.5823], ["O", 0.8887, 0.0551, 0.5032], ["Y", 0.3496, 0.2358, 0.5834], ["O", 0.5151, 0.4449, 0.5439], ["O", 0.5691, 0.729, 0.4969], ["O", 0.5299, 0.6745, 0.6083], ["Y", 0.2317, 0.6907, 0.786], ["O", 0.0396, 0.8463, 0.888], ["Y", 0.6941, 0.5919, 0.5999], ["O", 0.6569, 0.7806, 0.9074], ["Hf", 0.2054, 0.2669, 0.4287], ["O", 0.1756, 0.283, 0.3435], ["O", 0.9246, 0.1219, 0.8709], ["O", 0.1085, 0.7624, 0.6463], ["O", 0.3888, 0.7262, 0.407], ["O", 0.9347, 0.1128, 0.2681], ["O", 0.8266, 0.0957, 0.7321], ["O", 0.6445, 0.5408, 0.4278], ["O", 0.1111, 0.9963, 0.7125], ["N", 0.3465, 0.4741, 0.4552], ["O", 0.1925, 0.6217, 0.246], ["O", 0.0161, 0.653, 0.7809], ["Hf", 0.3385, 0.5863, 0.2912], ["O", 0.5582, 0.3415, 0.2761], ["Y", 0.505, 0.3203, 0.4639], ["Y", 0.0855, 0.6523, 0.5693], ["O", 0.4876, 0.7982, 0.2936], ["Y", 0.0346, 0.9449, 0.5014], ["O", 0.3526, 0.7472, 0.7066], ["N", 0.9697, 0.3448, 0.7925], ["O", 0.0986, 0.0503, 0.4165], ["O", 0.6024, 0.0717, 0.3374], ["O", 0.8645, 0.1635, 0.3755], ["O", 0.0321, 0.7531, 0.2402], ["Y", 0.387, 0.5511, 0.6829], ["O", 0.5357, 0.4623, 0.6819], ["Y", 0.6075, 0.9222, 0.7045], ["Hf", 0.5735, 0.2919, 0.7022], ["Hf", 0.2586, 0.1897, 0.7406], ["O", 0.6926, 0.8185, 0.3836], ["O", 0.9008, 0.3855, 0.2971], ["Y", 0.0632, 0.884, 0.793], ["Y", 0.3731, 0.9087, 0.5065], ["O", 0.266, 0.2059, 0.4971], ["O", 0.5409, 0.0827, 0.7172], ["Hf", 0.3991, 0.5609, 0.5413], ["Hf", 0.362, 0.3144, 0.3043], ["Hf", 0.4358, 0.8938, 0.3577], ["O", 0.7293, 0.3124, 0.4338], ["Y", 0.1475, 0.3285, 0.831], ["O", 0.3442, 0.9621, 0.4153], ["O", 0.6897, 0.2214, 0.8432], ["Hf", 0.5281, 0.6332, 0.4166], ["Y", 0.8699, 0.906, 0.8885], ["H", 0.6096, 0.4151, 0.2488], ["H", 0.0137, 0.6968, 0.2067], ["H", 0.2579, 0.8673, 0.273], ["H", 0.212, 0.6828, 0.2142], ["H", 0.5704, 0.4252, 0.8476], ["H", 0.6596, 0.5733, 0.8823], ["H", 0.1204, 0.8826, 0.9123], ["H", 0.3322, 0.8024, 0.8982]]}, "definitions": "The barrier for holes is the channel's valence edge less the insulator's, and that for electrons is the insulator's conduction edge less the channel's. By our own rule, the glass's valence edge passes over one filled level for every 20 anions, which in oxides usually puts it 0.2 to 0.7 eV under the highest, and with nitrogen can put it further. Its conduction edge passes over up to as many empty levels that are spread over fewer than ten atoms.", "run_times": ["r²SCAN and HSE06 on the channel in our DFT code, 2 runs (3 to 12 atoms): 22 to 28 s each on 16 vCPUs (AMD EPYC, Intel Xeon).", "melt, quench and vibrations of the glass with PET-MAD, 6 runs (97 atoms): 1,439 to 2,413 s each on 4 vCPUs (AMD EPYC).", "r²SCAN relaxation of the glass in our DFT code, 6 runs (97 atoms): 101 to 722 s each on 16 vCPUs (AMD EPYC, Intel Xeon).", "levels of the glass in our DFT code, once with HSE06 and twice with dielectric-dependent PBE0, 6 runs (97 atoms): 387 to 1,169 s each on 16 vCPUs (AMD EPYC, Intel Xeon).", "melt and quench of the film with PET-MAD, 16 runs (122 atoms): 1,320 to 3,031 s each on 4 vCPUs (AMD EPYC).", "relaxation of the sheet on the film with PET-MAD and D3, 16 runs (158 atoms): 363 to 605 s each on 4 vCPUs (AMD EPYC).", "r²SCAN+rVV10 relaxation of the stack in our DFT code, 15 runs (158 atoms): 81 to 156 s each on 16 vCPUs (AMD EPYC, Intel Xeon).", "r²SCAN+rVV10 relaxation of the stack in our DFT code, with no result as it stopped with an error, 2 runs: 309 to 461 s each on 16 vCPUs (AMD EPYC)."]}